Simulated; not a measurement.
{"formula": "Ca2CuZn2P3", "space_group": "P6_3/mmc", "property": "lattice thermal conductivity", "of": {"temperature_K": 600}, "method": {"name": "the phonons' Boltzmann equation with three-phonon, four-phonon and isotope scattering, and wave-like tunnelling between branches, on forces from r²SCAN", "program": "The DFT code, phono3py 4.13 and FourPhonon 1.3, with our own scripts for the force constants", "known_error": "In our tests near 300 K, some in PBEsol, crystals that were too anharmonic for this method or had imaginary modes came out at 0.3 to 4 times the measured value."}, "notes": ["An element's sites are numbered in the order in which the structure lists them.", "Wavevectors q are in the reciprocal axes of the conventional cell."], "caution": "Some of these results are doubtful; see the notes after them.", "values": {"conductivity_W_per_m_K": null}, "structure": {"cell": {"a": 4.015, "c": 21.465}, "sites": [["Ca", "4e", 0, 0, 0.1586], ["Cu", "2c", "1/3", "2/3", 0.25], ["Zn", "4f", "1/3", "2/3", 0.5424], ["P", "2d", "1/3", "2/3", 0.75], ["P", "4f", "1/3", "2/3", 0.0749]], "relaxed_in": "r²SCAN", "starting_structure": "a measured one from the Crystallography Open Database"}, "ground_state": {"method": "r²SCAN", "program": "dft", "energy_above_hull_meV_per_atom": 0, "magnetic_order": "none"}, "notes_on_the_results": {"notes": ["The conductivity isn't settled, since in displacements as large as thermal motion's at 600 K the cubic forces are 31.5% of the harmonic ones, and we trust force constants of the lattice at rest only up to 30%. Its phonons' widths are on average 4.6% of their frequencies. The fitted force constants give no imaginary phonon.", "The solution itself came to 2.69 W/(m K), as a mean over directions. That and the figures below may be far off, and count as no values. In our tests, crystals that were too anharmonic mostly came out at 0.4 to 0.9 times their measured conductivities, but CuI at 4 times. The force constants were fitted to the forces in 54 randomly displaced supercells, with Born charges found by perturbation theory with r²SCAN.", "By direction, the solution came to 3.15 W/(m K) in the plane of a and b, and 1.76 along c.", "The heat capacity is 2.16 MJ/(m³ K). In displacements as large as classical thermal motion's, the cubic forces are 31% of the harmonic ones. The strongest bonds set that figure, which says little of a loosely held atom. Over all the modes, most of which carry little heat, the phonons' widths are on average 4.6% of their frequencies. Four-phonon collisions make 11% of the scattering of those that carry the heat.", "Half of the heat is carried by phonons below 66 cm⁻¹, and nine tenths below 130, in a spectrum that reaches 351. Half is carried by free paths of over 18 nm, in modes that hold 0.91% of the heat capacity. Half is carried by phonons that are faster than 3.1 km/s, and half by those that live longer than 5.4 ps. These medians follow whichever modes still carry the heat, so more scattering can raise them.", "By frequency, 21% of the heat is carried below 40 cm⁻¹, and from there, in steps of 20 cm⁻¹, the shares are 26, 16, 16, 9, 3, 2, 1 and 1%, with 4% above 200. By branch, counted from the lowest at each wavevector, the first 6 carry 14, 16, 17, 6, 10 and 5%, and the other 42 together 33%.", "These are the 8 modes with the largest shares of the heat on this mesh of 507 wavevectors, each with its number of equivalent wavevectors, its frequency, speed and lifetime, and their joint share: branch 3 at q = (1/13, 0, 0), ×6, 47 cm⁻¹, 6.1 km/s, 14 ps, 7.1%; branch 5 at q = (1/13, 0, 1/3), ×12, 53 cm⁻¹, 5.7 km/s, 8.7 ps, 6.2%; branch 1 at q = (1/13, 0, 1/3), ×12, 31 cm⁻¹, 3.3 km/s, 20 ps, 4.8%; branch 2 at q = (1/13, 0, 1/3), ×12, 33 cm⁻¹, 3.5 km/s, 16 ps, 4.3%; branch 3 at q = (0, 0, 1/3), ×2, 28 cm⁻¹, 5.4 km/s, 39 ps, 3.7%; branch 2 at q = (1/13, 0, 0), ×6, 28 cm⁻¹, 3.6 km/s, 19 ps, 3.4%; branch 1 at q = (1/13, 0, 0), ×6, 24 cm⁻¹, 3.2 km/s, 15 ps, 2.2%; branch 4 at q = (1/13, 0, 1/3), ×12, 44 cm⁻¹, 3.1 km/s, 12 ps, 1.7%. The modes nearest Γ also stand for the longer waves that the mesh misses, so their shares, and those of the lowest frequencies, depend on the mesh.", "It would be 13% higher without four-phonon scattering, 1% higher with one isotope of each element, and the same by relaxation times, which treat every collision as resisting the flow. Tunnelling between modes gives 9% of it, or 0.23 W/(m K), which is left out of the shares of the heat above. Our own correction for the longest sound waves, which phono3py's mesh samples poorly, gives 12% of the conductivity. In grains of 100 nm, whose walls scatter every phonon, it is 2.09 W/(m K), or 78% as much. Of the heat in those grains, tunnelling aside, half is carried below 77 cm⁻¹ and nine tenths below 143, and the lowest three branches carry 38%. With the bulk crystal's tunnelling, the conductivity within such a grain is 2.53 W/(m K) along a, 2.53 along b and 1.21 along c. Tunnelling isn't calculated again for the mean values without four-phonon scattering, with one isotope of each element and in grains, but is held at 0.23 W/(m K).", "By the fitted force constants, the lowest optical mode at Γ is 44 cm⁻¹, moving the atoms mostly perpendicular to c, with 30% of its kinetic energy on Cu, 26% on Ca, 24% on P (13% on P1 and 11% on P2) and 19% on Zn; and the lowest mode of the waves that double the cell, at A, is 24 cm⁻¹, moving the atoms mostly perpendicular to c, with 35% of its kinetic energy on Zn, 25% on P (17% on P2), 22% on Ca and 18% on Cu. Under 40 cm⁻¹ the fit can be off by tens of cm⁻¹, and can hide a weak instability.", "At 600 K its phonons are strongly damped. Heat then also shifts their frequencies, which is left out, and can change the value by a third or more.", "A separate calculation of its harmonic spectrum, by frozen waves, found no imaginary mode at its own wavevectors.", "The remaining notes are on the crystal's structure and ground state.", "In r²SCAN, a gap as narrow as this crystal's is often half the real one, or less."]}, "run_times": {"this_property": ["Drawing of randomly displaced supercells: 2 s on 4 vCPUs (AMD EPYC).", "r²SCAN single point, 58 runs: from 28 s (48 atoms, 36 k-points) to 1.7 min (80 atoms, 36 k-points) on 16 vCPUs (AMD EPYC), summing to 55 min.", "r²SCAN DFPT permittivity and Born charges with their ground state (16 atoms, 162 k-points, further k-points of its own for the field's response): 88 s on 16 vCPUs (AMD EPYC).", "phono3py and FourPhonon, phonon Boltzmann transport with three-phonon scattering and randomly sampled four-phonon processes, after a fit of force constants to given forces (16 atoms, 507 three-phonon q-points): 3.5 min on 16 vCPUs (AMD EPYC).", "Together these used 16 vCPU-hours."]}}